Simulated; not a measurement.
{"material": "Cr₃Ir on ZnO(000-1)", "family": "contacts to zinc oxide and gallium oxide", "design": {"semiconductor": "ZnO", "face": "(000-1)", "contact": "Cr3Ir"}, "method": "Our DFT code. The contact is strained by up to 7% to fit the semiconductor's face, in up to eight orientations. For each, the learned potential PET-MAD searches where the two crystals end and how their outer atoms lie. Cells are ranked by its interface energy plus its energy for straining 1 nm of the contact. The lowest four, of those within 0.4 J/m² of the lowest, are relaxed in r²SCAN with PAW at 480 eV. Each alternates semiconductor and contact, with no vacuum and two interfaces, which are searched separately. Unless the face is polar, its barrier is the mean of the two. The electrostatic potential in the semiconductor's middle places the bulk's HSE06 band edges against r²SCAN's Fermi level, and the result is the mean over the cells. A cell's k-mesh is shifted to leave out the zone's centre and its other high-symmetry points, so that r²SCAN's narrow gap holds the Fermi level back less. VASP supplied the edges' small steps from the k-mesh to the true extrema, and the valence edge's rise by spin–orbit coupling.", "check_against_measurements": {"summary": "This method failed its comparison with measurements on such contacts. Against published electron barriers of 28 contacts on ZnO and β-Ga₂O₃, it was 0.57 eV off (root mean square), and 0.28 eV too low on average. The difference between two contacts was 0.75 eV off, which is worse than the 0.25 eV of predicting none, as it makes barriers vary with the metal far more than measured ones do. Compounds and interface energies are unchecked. That comparison came before the search was made to favour stoichiometric faces, and a rerun of most of its cases was still worse than predicting none. The calculated gaps of ZnO and β-Ga₂O₃ are only 2.50 and 4.19 eV, against a measured 3.35 (as quoted in Allen's thesis, University of Canterbury, 2008) and 4.88 (as quoted by Mock et al., Physical Review B 96, 245205, 2017), so hole barriers are probably too low. So these values are this method's, and aren't known to be a real contact's.", "properties": {}}, "no_result": "1 of its 1 cells gave no result, as their electrons didn't reach self-consistency, their distances or energies were impossible, or their runs were lost.", "run_times": ["structure search with the learned potential PET-MAD (111 atoms): 559 s on 16 vCPUs (AMD EPYC)."]}